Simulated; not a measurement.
{"formula": "C", "space_group": "Fd-3m", "property": "the elastic constants, and the bulk, shear and Young's moduli", "method": {"name": "small strains, starting from the crystal as relaxed in LDA", "program": "our DFT code", "run_in": "LDA", "as_run": ["Our DFT code strained the relaxed crystal, in LDA."], "in_general": "The cell is strained slightly along each independent direction, its atoms are relaxed, and the elastic constants are read from the stresses, in the ground state's own method and magnetic order. The moduli are Hill's means for a dense polycrystal at 0 K. They say how a perfect crystal gives at first, and nothing of when it yields or breaks. Our DFT code, VASP or ABINIT gives the forces and stresses, and our own scripts fit the constants to them. Outside our DFT code they also relax the atoms, and they correct VASP's stress for its cutoff."}, "notes": ["Our DFT code strained the relaxed crystal, in LDA."], "values": {"bulk_modulus_in_GPa": 468, "shear_modulus_in_GPa": 544, "Young's_modulus_in_GPa": 1176}, "structure": {"origin_choice": 2, "cell": {"a": 3.532}, "sites": [["C", "8a", 0.125, 0.125, 0.125]], "relaxed_in": "LDA", "starting_structure": "a measured one from the Crystallography Open Database"}, "notes_on_the_results": {"notes": ["Elastic constants in GPa (atoms relaxed under strains of about 1%): C₁₁ = 1105, C₁₂ = 149, C₄₄ = 594.", "A polycrystal, by Hill's mean: bulk modulus 468 GPa, shear modulus 544 GPa, Young's modulus 1176 GPa, Poisson's ratio 0.08."]}, "run_times": {"this_calculation": ["Our DFT code, LDA relaxation in a fixed cell for the elastic constants, 2 runs (2 atoms, 12×12×12 k-mesh, 3 steps): 2 s each on 4 vCPUs (Intel Xeon)."]}}